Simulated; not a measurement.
{"formula": "Sr4Zr3TiO12", "space_group": "P-1", "property": "point defect", "of": {"defect": "N on O's site", "site": ["O", "2i", 0.2417, 0.7264, 0.5309]}, "method": {"name": "r²SCAN supercell at one k-point, searched from several starting structures in PBEsol, relaxed in VASP, given its energies by single points in our DFT code, corrected for its size, and set against HSE06's band edges", "program": "VASP 6.6.1 for the supercells' structures, with our DFT code for their energies, our DFT code for the band edges and the permittivity, and pydefect 0.10.1 for the correction", "known_error": "Twenty-four acceptors' levels were 0.26 eV from measured ones on average, and mostly too deep; formation energies were 0.5 eV off for Schottky and Frenkel pairs, nearly all in halides, and a like calculation of neutral oxygen vacancies was 0.8 eV off. All those tests but the oxygen vacancies' had VASP's energies for the supercells, and not our DFT code's. The cells weren't relaxed again in our DFT code, which would usually change the energies only slightly. A capture's relaxation and emission peak are more sensitive to that."}, "notes": ["Its structure at a charge of +1 isn't described here, and may differ by bonds that are broken or made. No charge more positive than +3 was calculated, though it may reach one, so a level may be missing, and the formation energy too high. Only the nearest neighbours are listed, so longer bonds may be left out. In such a compound of Ti, HSE06's gap may be too wide as well as too narrow, and the levels' depths err with it. The edges' error also passes into the formation energies of charged states, and of those with a shallow or localised carrier.", "The remaining notes are on the crystal's structure and ground state.", "In a wide-gap oxide of Ti, V, Nb, Ta, Mo or W, the gap in r²SCAN is typically 0 to 15% below the measured edge of absorption, by our tests."], "caution": "Some of these results are doubtful; see the notes after them.", "structure": {"cell": {"a": 5.736, "b": 5.742, "c": 8.138, "alpha": 89.94, "beta": 89.97, "gamma": 89.94}, "sites": [["Sr", "2i", 0.0022, 0.4805, 0.7416], ["Sr", "2i", 0.4975, 0.9778, 0.7421], ["Zr", "1a", 0, 0, 0], ["Zr", "1b", 0, 0, 0.5], ["Zr", "1e", 0.5, 0.5, 0], ["Ti", "1h", 0.5, 0.5, 0.5], ["O", "2i", 0.0636, 0.9849, 0.2511], ["O", "2i", 0.2023, 0.7017, 0.9663], ["O", "2i", 0.2417, 0.7264, 0.5309], ["O", "2i", 0.2735, 0.241, 0.5287], ["O", "2i", 0.2985, 0.2022, 0.9694], ["O", "2i", 0.4424, 0.4916, 0.2592]], "relaxed_in": "r²SCAN", "starting_structure": "a calculated one from the Materials Project"}, "values": {"host_band_gap_eV": 4.24, "stable_charges": null, "transition_levels": [{"charges": "+3/+2", "above_valence_band_eV": null, "below_conduction_band_eV": null}, {"charges": "+2/+1", "above_valence_band_eV": null, "below_conduction_band_eV": null}, {"charges": "+1/-1", "above_valence_band_eV": null, "below_conduction_band_eV": null}], "formation_energy_with_fermi_level_at_valence_band_top_eV": {"+3": null, "+2": null, "+1": null, "0": 2.31, "-1": 4.11}, "formation_energy_with_fermi_level_in_mid_gap_eV": null, "growth_for_these_energies": {"favours_the_defect": "most", "chemical_potentials_from_elements_at_0_K_eV": {"N": -1.03, "O": -4.1}, "in_equilibrium_with": ["the phases into which the crystal would decompose, in its place", "N₂ gas at 1000 K and 1 bar", "solid SrTiO₃ from the Materials Project", "solid TiN from the Materials Project", "solid Sr₄Ti₃O₁₀ from the Materials Project"]}, "unpaired_electrons": {"+3": null, "+2": null, "+1": 0, "-1": 0}, "capture_of_a_carrier": {"charge_before": 0, "captures": "electron", "zero_phonon_line_eV": 2.44, "relaxation_energy_eV": 1.27, "mean_phonon_energy_meV": 58, "huang_rhys_factor": 21.8, "classical_barrier_to_nonradiative_capture_eV": 0.27, "emission_peak_if_radiative_eV": 1.17, "emission_width_at_300_K_eV": 0.71}}, "ground_state": {"method": "r²SCAN", "program": "our DFT code", "energy_above_hull_meV_per_atom": 14, "magnetic_order": "none"}, "notes_on_the_results": {"notes": ["Charges from +3 to −1 were calculated, in a supercell of 80 atoms whose images lie 11.5 Å apart. There, at one mean-value k-point, away from Γ, VASP relaxed 20 defect structures with PBEsol, and then, with r²SCAN, the best at each charge that the defect held. A relaxation stops, often at its first step in the second functional, once it is predicted to gain under 4 meV more in the first or 8 meV in the second, and that gain is counted. One that runs out of steps may have up to 50 meV left. The size correction (after Kumagai and Oba) uses a static permittivity of 65 to over 200 by axis. Of three sites it is on the one that is lowest at a charge of −1, by 0.05 and 0.49 eV in PBEsol. Its other charges were started only there, and on another site its levels may differ. Of the six sites that O has, only three were calculated.", "Aligned by the mean electrostatic potential, HSE06's valence-band top lies 0.73 eV below r²SCAN's, and its conduction-band bottom 0.40 eV above r²SCAN's, whose gap is 3.11 eV with the supercell's settings. Unless it is said below, a deep level stays put while those edges move, so its depth changes by that edge's shift.", "The formation energies and levels are from single points in our DFT code with r²SCAN, at the same k-point, on the structures that VASP relaxed: the perfect cell's and the defect's at charges of +3, +2, +1, 0 and −1. The elements' energies are our DFT code's too, as the chemical potentials are. The structures, the spins, the orbitals that decide which states count and the relaxation that follows a capture are VASP's. So are r²SCAN's own gap and band edges above, and the energy by which the perfect crystal traps a carrier, which therefore compares only roughly with the energies here.", "At a charge of −1, it has 1 Ti at 1.85 Å, 1 Zr at 2.08 Å and 2 Sr at 2.65 to 2.71 Å, where O had 1 Ti at 1.99 Å, 1 Zr at 2.11 Å and 2 Sr at 2.61 to 2.68 Å. At a charge of +2, with one unpaired electron and 82% of the atoms' spin on one N and one O, it has 1 O at 1.38 Å, 1 Ti at 2.07 Å and 2 Sr at 2.70 Å, where O had 1 Ti at 1.99 Å, 1 Zr at 2.11 Å and 2 Sr at 2.61 to 2.68 Å (of which 1 Zr is now 2.40 Å away), and lies 0.4 Å off the site, and one O atom has moved 1.1 Å towards the defect's site. At a charge of +3, it has 2 O at 1.45 Å, 1 Ti at 1.95 Å and 1 Sr at 2.77 Å, where O had 1 Ti at 1.99 Å, 1 Zr at 2.11 Å and 2 Sr at 2.61 to 2.68 Å (of which 1 Sr is now 4.10 Å away and 1 Zr is now 3.37 Å away), and lies 1.4 Å off the site.", "These energies put the crystal 14 meV per atom above its competing phases of other formulas, which is within the functional's error, so it is taken as level with them, which narrows the chemical potentials' range or fixes them.", "At a charge of 0 the defect can capture an electron from the conduction-band bottom, which frees 2.44 eV. The atoms then move, by 2.3 amu^½ Å in mass-weighted distance, and give 1.27 eV to phonons, so the emission peaks at 1.17 eV. Of that relaxation, 0.40 eV is the correction for the cell's size, mostly for the ions' polarisation beyond it. The motion and its forces are only those within the cell. By the forces that set off that motion, the phonons' mean energy is 58 meV, and so the Huang–Rhys factor is 22. That makes the band 0.64 eV wide at half its height in the cold, and 0.71 eV at 300 K. The two states' parabolas cross 0.27 eV up, which is the classical barrier to capture without light. Any error in HSE06's gap passes into these energies. This capture is at the level (0/−1), 1.80 eV above the valence-band top and 2.44 eV below the conduction-band bottom. That isn't among the levels above, since the state at a charge of 0 misses being stable by 0.10 eV where it comes nearest. In that state, with one unpaired electron and 66% of the atoms' spin on one N, it has 1 Ti at 1.98 Å, 1 Zr at 2.20 Å and 2 Sr at 2.70 to 2.75 Å, where O had 1 Ti at 1.99 Å, 1 Zr at 2.11 Å and 2 Sr at 2.61 to 2.68 Å. Stiff modes rule the phonons' mean energy, so the Huang–Rhys factor is a lower bound. The electron is taken from its band's edge, though by this method it first traps itself in this crystal, by 0.28 eV, which would lower the zero-phonon line by as much. In our tests in GaN, this method's emission peaks were 0.15 to 0.9 eV too low.", "The closed shell at a charge of +1 came out unstable beside a stable open one, from whose structure it wasn't started. So a lower form or spin of it may have been missed, and its energy and levels aren't settled. That charge may be the lowest in mid-gap, so the energy there isn't settled.", "These numbers aren't settled, and are only for information. With the Fermi level at the valence-band top, the formation energy came out at 0.54 eV at a charge of +1.", "N₂ and O₂ are taken as no richer than at 1000 K and 1 bar, and all else is at 0 K. With the Fermi level near enough to the valence-band top, or less than 0.13 eV below the conduction-band bottom, its energy is below zero, so it would form until it had pushed the Fermi level back.", "With two or more holes, this defect may have a lower structure than the search found, since the atoms around it can then bond or move in more ways than were tried. So the values that this is likeliest to change aren't given, and the others are for the structures that were found."]}, "run_times": {"this_property": ["Our DFT code, r²SCAN single point, 7 runs: from 22 s (20 atoms, 36 k-points) to 55 s (80 atoms, 1 k-point, spin-polarised) on 4 vCPUs (Intel Xeon), summing to 3.8 min.", "Our DFT code, HSE06 single point (20 atoms, 24 k-points): 62 s on 16 vCPUs (AMD EPYC).", "Our DFT code, r²SCAN single point with band energies (20 atoms, 64 k-points, bands at 4 k-points): 23 s on 4 vCPUs (Intel Xeon Platinum 8488C).", "Our DFT code, r²SCAN DFPT Γ-point phonons, permittivity and Born charges with their ground state (20 atoms, 36 k-points, further k-points of its own for the field's response): 3.0 min on 4 vCPUs (Intel Xeon 6975P-C).", "Our DFT code, r²SCAN DFPT Γ-point phonons with their ground state (20 atoms, 150 k-points): 2.1 min on 16 vCPUs (AMD EPYC).", "pydefect, finite-size charge corrections, 23 runs: 2 to 3 s each on 4 vCPUs (AMD EPYC), summing to 51 s.", "Its runs, timed or not, include those on the perfect crystal, and any on an element, but not those behind its hull of competing phases."]}}